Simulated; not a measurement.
{"formula": "Bi4Te3Se3", "space_group": "R3m", "property": "lattice thermal conductivity", "of": {"temperature_K": 600}, "method": {"name": "the phonons' Boltzmann equation with three-phonon, four-phonon and isotope scattering, and wave-like tunnelling between branches, on forces from r²SCAN+rVV10", "program": "The DFT code, phono3py 4.13 and FourPhonon 1.3, with our own scripts for the force constants", "known_error": "Our test against measurement left out runs that failed such a check."}, "notes": ["Te and Se are ordered here on sites with like surroundings, over which a real sample may mix them at random. The conductivity is the ordered model's. Scattering by disorder is left out, so the disordered alloy's may be several times lower, above all where it mixes unlike masses.", "An element's sites are numbered in the order in which the structure lists them.", "Wavevectors q are in the reciprocal axes of the conventional cell.", "The vibrations are calculated without spin–orbit coupling, which can shift them with such heavy atoms.", "The remaining notes are on the crystal's structure and ground state.", "The ground state's two gaps alone don't show whether spin–orbit coupling has inverted the bands.", "Without spin–orbit coupling, the gap in r²SCAN+rVV10 of a compound of Pb, Bi or Po can be far wider than the real one, as it is in PbTe and Bi₂Te₃.", "With spin–orbit coupling a gap in r²SCAN+rVV10 is usually too narrow, unless the bands are inverted, so it needn't be nearer the real one than the gap without."], "caution": "Some of these results are doubtful; see the notes after them.", "structure": {"cell": {"a": 4.264, "c": 60.932}, "sites": [["Bi", "3a", 0, 0, 0], ["Bi", "3a", 0, 0, 0.1012], ["Bi", "3a", 0, 0, 0.4961], ["Bi", "3a", 0, 0, 0.6054], ["Te", "3a", 0, 0, 0.1919], ["Te", "3a", 0, 0, 0.6957], ["Te", "3a", 0, 0, 0.9095], ["Se", "3a", 0, 0, 0.3024], ["Se", "3a", 0, 0, 0.4101], ["Se", "3a", 0, 0, 0.7985]], "relaxed_in": "r²SCAN+rVV10", "starting_structure": "a calculated one from the Materials Project"}, "values": {"conductivity_W_per_m_K": null}, "ground_state": {"method": "r²SCAN+rVV10", "program": "dft", "energy_above_hull_meV_per_atom": 1, "magnetic_order": "none"}, "notes_on_the_results": {"notes": ["The conductivity isn't settled, since much of the heat would pass by tunnelling between modes, which this method overestimates in a crystal of weakly bound layers, chains or molecules.", "The solution itself came to 0.84 W/(m K), as a mean over directions. That and the figures below may be far off, and count as no values. The force constants were fitted to the forces in 142 randomly displaced supercells, with Born charges found by perturbation theory with r²SCAN.", "By direction, the solution came to 1.08 W/(m K) in the plane of a and b, and 0.36 along c. The lowest isn't settled, since much of it is tunnelling between modes, which this method overestimates across weakly bound layers or chains.", "The heat capacity is 1.29 MJ/(m³ K). In displacements as large as classical thermal motion's, the cubic forces are 28% of the harmonic ones. The strongest bonds set that figure, which says little of a loosely held atom. Over all the modes, most of which carry little heat, the phonons' widths are on average 7.7% of their frequencies. Four-phonon collisions make 13% of the scattering of those that carry the heat.", "Half of the heat is carried by phonons below 25 cm⁻¹, and nine tenths below 70, in a spectrum that reaches 165. Half is carried by free paths of over 19 nm, in modes that hold 0.91% of the heat capacity. Half is carried by phonons that are faster than 1.4 km/s, and half by those that live longer than 12 ps. These medians follow whichever modes still carry the heat, so more scattering can raise them.", "By frequency, in steps of 20 cm⁻¹ from zero, the shares of the heat are 33, 43, 11, 4, 2 and 4%, with 3% above 120. By branch, counted from the lowest at each wavevector, the first 6 carry 21, 16, 12, 7, 20 and 6%, and the other 24 together 19%.", "These are the 8 modes with the largest shares of the heat on this mesh of 1,089 wavevectors, each with its number of equivalent wavevectors, its frequency, speed and lifetime, and their joint share: branch 3 at q = (0, 0, 1/3), ×2, 4 cm⁻¹, 2.1 km/s, 610 ps, 3.2%; branch 5 at q = (0, 1/11, 1/3), ×6, 25 cm⁻¹, 2.7 km/s, 18 ps, 3.1%; branch 5 at q = (0, 1/11, 2/3), ×6, 25 cm⁻¹, 2.7 km/s, 19 ps, 2.7%; branch 5 at q = (1/11, 0, 0), ×6, 25 cm⁻¹, 2.5 km/s, 16 ps, 2.5%; branch 1 at q = (1/11, 0, 1/3), ×6, 12 cm⁻¹, 1.6 km/s, 30 ps, 2.0%; branch 5 at q = (0, 1/11, 1), ×6, 25 cm⁻¹, 2.4 km/s, 19 ps, 1.9%; branch 1 at q = (1/11, 0, 0), ×6, 13 cm⁻¹, 1.8 km/s, 23 ps, 1.8%; branch 5 at q = (1/11, 0, 1/3), ×6, 26 cm⁻¹, 2.3 km/s, 14 ps, 1.8%. The modes nearest Γ also stand for the longer waves that the mesh misses, so their shares, and those of the lowest frequencies, depend on the mesh.", "It would be 13% higher without four-phonon scattering, the same with one isotope of each element, and 2% lower by relaxation times, which treat every collision as resisting the flow. Tunnelling between modes gives 22% of it, or 0.18 W/(m K), which is left out of the shares of the heat above. In grains of 100 nm, whose walls scatter every phonon, it is 0.70 W/(m K), or 83% as much. Of the heat in those grains, tunnelling aside, half is carried below 27 cm⁻¹ and nine tenths below 94, and the lowest three branches carry 45%. Tunnelling isn't calculated again for the mean values without four-phonon scattering, with one isotope of each element and in grains, but is held at 0.18 W/(m K).", "By the fitted force constants, the lowest optical mode at Γ is 15 cm⁻¹, moving the atoms mostly perpendicular to c, with 65% of its kinetic energy on Bi (18% on Bi2 and 17% on Bi3), 22% on Te and 13% on Se; and the lowest mode of the waves that double the cell, at q = (0, 0, 3/2), is 10 cm⁻¹, moving the atoms mostly perpendicular to c, with 59% of its kinetic energy on Bi (29% on Bi1 and 27% on Bi4), 30% on Te (16% on Te2 and 14% on Te3) and 10% on Se. Under 40 cm⁻¹ the fit can be off by tens of cm⁻¹, and can hide a weak instability.", "At 600 K its phonons are strongly damped. Heat then also shifts their frequencies, which is left out, and can change the value by a third or more.", "A separate calculation of its harmonic spectrum, by frozen waves, found no imaginary mode at its own wavevectors."]}, "run_times": {"this_property": ["Drawing of randomly displaced supercells: 1 s on 4 vCPUs (Intel Xeon).", "r²SCAN+rVV10 single point, 146 runs: from 23 s (30 atoms, 36 k-points) to 2.5 min (50 atoms, 24 k-points) on 16 vCPUs (AMD EPYC), summing to 2.2 h.", "r²SCAN DFPT permittivity and Born charges with their ground state (10 atoms, 169 k-points, further k-points of its own for the field's response): 2.0 min on 16 vCPUs (AMD EPYC).", "phono3py and FourPhonon, phonon Boltzmann transport with three-phonon scattering and randomly sampled four-phonon processes, after a fit of force constants to given forces (10 atoms, 1,089 three-phonon q-points): 5.4 min on 16 vCPUs (AMD EPYC).", "Together these used 38 vCPU-hours."]}}